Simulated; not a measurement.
{"formula": "BaMgF4", "space_group": "Cmcm", "property": "thermal expansion", "method": {"name": "harmonic phonons by finite displacements in r²SCAN", "program": "Our DFT code for the forces and phonopy 4.13 for the interpolation, with our own scripts for the force constants and sums", "known_error": "In our tests of r²SCAN, 11 of 136 crystals with a measured structure had an imaginary mode, and in 7 crystals whose lowest mode was at 20i to 73i cm⁻¹, VASP's lay within 9 cm⁻¹ of it."}, "notes": ["The remaining notes are on the crystal's structure and ground state.", "A real form can lie above another if it is made at high pressure or temperature. DFT can also misrank two forms, as r²SCAN puts rutile above anatase, and hcp Co above bcc.", "The gap of a halide in r²SCAN is typically 25 to 35% too narrow, by our tests."], "caution": "Some of these results are doubtful; see the notes after them.", "structure": {"cell": {"a": 4.153, "b": 14.263, "c": 5.751}, "sites": [["Ba", "4c", 0, 0.3563, 0.25], ["Mg", "4c", 0, 0.0914, 0.25], ["F", "4a", 0, 0, 0], ["F", "4c", 0, 0.5843, 0.25], ["F", "8f", 0, 0.1869, 0.0114]], "relaxed_in": "r²SCAN", "starting_structure": "a calculated one from the Materials Project"}, "values": {"mean_linear_expansion_at_300_K_1e-6_per_K": null}, "ground_state": {"method": "r²SCAN", "program": "our DFT code", "energy_above_hull_meV_per_atom": 12, "magnetic_order": "none"}, "notes_on_the_results": {"notes": ["No expansion was calculated, since the quasi-harmonic approximation needs every phonon to be real.", "There are imaginary modes at 6 of the 12 wavevectors that were calculated. The lowest calculated mode is 72i cm⁻¹ at Γ. It has 90% of its kinetic energy on F. F moves furthest. So the crystal would distort at 0 K, unless zero-point motion prevents it. Heat can make such a structure stable, which harmonic phonons can't show.", "The remaining notes are on the crystal's structure and ground state.", "Another structure of this formula, a measured one (COD 2104451) in space group Cmc2_1, lies 8 meV per atom below the crystal."]}, "run_times": {"this_property": ["Our DFT code, r²SCAN single point, 56 runs: from 8 s (12 atoms, 48 k-points) to 30 s (24 atoms, 24 k-points) on 4 vCPUs (AMD EPYC), summing to 21 min.", "Our DFT code, r²SCAN single point, 48 runs: from 12 s (36 atoms, 16 k-points) to 36 s (72 atoms, 8 k-points) on 16 vCPUs (AMD EPYC), summing to 18 min.", "Our DFT code, r²SCAN DFPT permittivity and Born charges with their ground state (12 atoms, 48 k-points, further k-points of its own for the field's response): 8 s on 16 vCPUs (AMD EPYC).", "phonopy, phonon spectrum and thermal properties from given force constants (12 atoms): 3 s on 4 vCPUs (AMD EPYC).", "phonopy, phonon density of states from given force constants (12 atoms): 2 s on 4 vCPUs (AMD EPYC).", "Together these used 6.1 vCPU-hours."]}}